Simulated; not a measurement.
{"material": "amorphous SiO₂/largely crystalline HfO₂ with an oxide layer of 50% Ce and 50% Li", "family": "dipole layers between amorphous silica and largely crystalline hafnia", "design": {"dopant": "Li", "codopant": "Ce", "share": 50}, "added_cations_1e14_per_cm2": {"Ce": 3.63, "Li": 3.63}, "method": "Learned potentials made this structure. NEP89 quenched the two films, and PET-MAD relaxed them, and then, with every mass set to 25 u, melted the middle of the stack at 5000 K, held it at 3200 K for 4.5 ps, cooled it to 1400 K in 9 ps and then to 100 K, and relaxed it. r²SCAN at 500 eV (PAW, Γ point, dipole correction) then relaxed it for up to 12 steps, towards 0.12 eV/Å. Atoms tagged 0 stayed where the potentials put them, and those tagged 2 moved as one body. The undoped stacks' and crystalline oxides' values were calculated beforehand in the DFT code, with the same PAW files. A threshold shift is the vacuum step of a blank, which is the same stack with a layer of HfO₂, less this stack's.", "check_against_measurements": "This method missed its check: for six elements, differences between mean shifts were 0.32 V off, where 0.25 was allowed and predicting no change gives 0.44. That supports a large change's direction, and not its size. The other quantities are unchecked. No measured shift was compared for Ce. No measured shift was compared for Li.", "limits": "There is no silicon channel, gate metal or fixed charge, and the layer was put at the interface by hand. The potentials have no explicit long-range electrostatics. PET-MAD's energies favour large dipoles more than r²SCAN's do, so it probably exaggerates differences between layers. The slab's free faces can set its gap. The melt's height is fixed by an assumed volume for each oxide, which the added thickness mostly repeats.", "note": "This is one small glass. Its step scatters from glass to glass by 0.6 to 1.2 V, depending on the layer, so only the mean of many is a prediction. A state's shares are as the DFT code divides it among the atoms, and another division would give other shares.", "zero_of_the_shifts": "The blank only adds HfO₂ to HfO₂, which should shift nothing, yet its vacuum step lies 0.26 ± 0.05 V from that of the stack with no layer, for an unknown cause. So the zero of these shifts is unsure by about that much, and those from the blank were mostly more negative than the measured ones.", "threshold_shift_of_all_cells_V": {"mean": -0.729, "standard_error": 0.064, "cells": 121, "mean_from_the_stack_with_no_layer": -0.467}, "r2SCAN": {"vacuum_step_hafnia_less_silica_eV": -1.323, "slab_gap_eV": 1.116, "highest_filled_state_shares": {"Si": 0.02, "O": 0.9, "Hf": 0.01, "Ce": 0.07, "Li": 0.01}, "lowest_empty_state_shares": {"Si": 0.0, "O": 0.03, "Hf": 0.0, "Ce": 0.97, "Li": 0.0}, "threshold_shift_V": -0.15, "largest_force_left_eV_per_angstrom": 0.269, "dopants": {"Ce": {"effective_coordination_number": 4.73, "oxygen_bond_angstrom": 2.241, "share_of_its_oxygens_on_Si": 0.37, "share_of_its_oxygens_on_Hf": 0.63}, "Li": {"effective_coordination_number": 3.69, "oxygen_bond_angstrom": 2.042, "share_of_its_oxygens_on_Si": 0.53, "share_of_its_oxygens_on_Hf": 0.53}}, "Si_O_Si_bridges": 43, "oxygens_on_one_Si": 11, "O_O_bonds": 0}, "structure_from_the_learned_potentials": {"cell_angstrom": [10.5, 10.5, 29.0], "elements": "Si Si O O O O O Si O O Si O O O Si O O O Si O O Si Si O O O O Si O O O O Si O Si O Si O Si O O O O O Si O Si Si Si O O Si Si O O O O O O Si O O O O O Si O Si Si O Si O O O O Hf O Hf Hf Hf O O O O O O Hf Hf Hf O O O Hf Hf Hf O O O O O Hf O O O O Hf Hf O O Hf O Hf O O O Hf Hf O O O Hf Hf O O Hf O Hf Hf O Hf O Hf O O O O O O O O O O O O O Ce O Li O Ce O O O O Ce O O Ce O Li Li Li", "tags": "000111010100000011001001000110110001111011011111100000000101101100010110222122122112112112122112112122221111222212121212121111222122111111112222111111111111111111", "positions_angstrom": [[7.484, 8.54, 6.461], [7.099, 0.85, 6.45], [1.597, 6.34, 6.119], [8.104, 1.644, 11.384], [10.309, 2.12, 13.972], [10.415, 8.372, 11.3], [4.735, 9.194, 9.128], [1.45, 7.829, 11.342], [6.748, 2.186, 5.584], [10.258, 0.328, 12.006], [2.865, 2.581, 6.586], [6.34, 3.605, 7.694], [8.898, 7.745, 6.508], [1.711, 3.65, 6.15], [1.023, 4.974, 6.761], [5.766, 0.5, 7.35], [0.624, 8.657, 14.986], [7.396, 7.014, 14.165], [5.43, 6.338, 6.225], [4.28, 2.982, 5.946], [1.503, 6.091, 14.855], [6.027, 9.98, 8.6], [9.657, 0.68, 8.28], [10.022, 2.948, 11.773], [5.428, 6.012, 7.84], [2.886, 7.628, 8.076], [1.308, 4.886, 8.363], [5.146, 4.518, 11.041], [1.36, 6.339, 10.671], [9.919, 5.189, 6.569], [6.607, 0.305, 9.819], [9.084, 6.734, 16.246], [6.574, 5.019, 8.477], [10.076, 2.051, 9.074], [5.82, 3.424, 6.153], [1.609, 3.065, 10.375], [7.082, 0.414, 11.35], [3.685, 2.363, 13.17], [1.793, 7.678, 14.5], [6.456, 7.503, 5.795], [3.812, 1.631, 10.601], [9.947, 4.634, 9.94], [7.07, 8.876, 8.009], [4.49, 5.341, 12.26], [9.437, 1.637, 12.615], [6.373, 5.026, 10.086], [8.132, 5.965, 15.131], [4.653, 1.866, 11.99], [9.566, 9.727, 11.056], [3.097, 2.569, 8.186], [2.08, 8.963, 5.99], [1.762, 10.338, 6.82], [2.645, 7.499, 6.471], [8.332, 1.097, 7.47], [2.472, 10.2, 8.264], [7.482, 9.965, 5.65], [10.321, 6.966, 8.52], [2.474, 8.72, 10.455], [4.007, 6.961, 5.782], [0.486, 5.766, 9.437], [9.101, 4.307, 17.802], [2.395, 1.121, 6.066], [9.513, 10.061, 9.462], [3.939, 4.17, 10.011], [0.201, 0.15, 7.15], [9.241, 6.435, 7.398], [7.943, 5.784, 8.09], [10.477, 3.108, 10.254], [3.154, 8.936, 8.998], [1.994, 7.67, 12.854], [3.074, 2.829, 9.759], [5.884, 4.93, 5.497], [5.623, 4.144, 21.486], [5.625, 7.645, 21.48], [8.15, 0.651, 21.68], [5.518, 7.908, 19.229], [8.147, 7.649, 21.677], [4.366, 0.645, 23.064], [5.698, 0.568, 19.341], [9.616, 4.147, 23.075], [2.896, 7.642, 21.67], [1.344, 9.327, 19.845], [1.556, 5.83, 19.703], [0.376, 0.658, 21.482], [1.263, 3.932, 17.532], [8.997, 4.695, 14.594], [4.368, 4.143, 23.069], [5.366, 3.835, 16.108], [0.576, 0.661, 19.236], [5.656, 2.397, 23.443], [6.535, 5.874, 19.646], [0.372, 4.145, 21.492], [9.616, 7.648, 23.064], [8.127, 6.198, 18.097], [0.152, 4.162, 19.3], [3.217, 2.391, 23.498], [6.532, 3.685, 17.784], [4.156, 5.259, 15.324], [0.408, 9.4, 23.426], [5.639, 9.476, 15.196], [1.784, 9.396, 21.959], [0.374, 7.644, 21.482], [2.9, 0.648, 21.673], [3.217, 9.393, 23.484], [9.492, 5.851, 19.663], [8.164, 2.448, 18.087], [5.466, 3.971, 19.422], [3.975, 2.392, 16.382], [8.466, 5.903, 23.497], [9.62, 0.649, 23.067], [5.627, 0.655, 21.484], [1.78, 2.395, 21.972], [6.319, 2.739, 14.848], [5.656, 9.396, 23.431], [8.947, 2.08, 16.297], [7.032, 5.897, 21.969], [10.241, 3.365, 15.406], [8.148, 4.148, 21.689], [1.162, 7.675, 17.572], [3.218, 5.898, 23.495], [0.327, 7.486, 19.42], [7.035, 9.4, 21.967], [10.02, 10.337, 17.815], [4.417, 9.61, 18.973], [9.865, 8.752, 16.58], [1.624, 2.551, 19.829], [4.365, 7.642, 23.059], [1.78, 5.892, 21.971], [8.469, 9.398, 23.495], [2.848, 2.592, 18.029], [0.406, 5.9, 23.443], [7.032, 2.399, 21.974], [6.801, 9.411, 19.896], [1.784, 3.474, 14.878], [6.886, 5.495, 16.126], [3.2, 7.901, 15.284], [9.149, 7.939, 18.427], [5.708, 3.115, 11.7], [6.651, 7.672, 17.641], [2.071, 0.778, 17.913], [8.468, 2.398, 23.503], [5.656, 5.896, 23.436], [0.408, 2.395, 23.446], [2.896, 4.144, 21.686], [4.093, 7.214, 17.876], [2.568, 6.046, 17.075], [5.701, 0.612, 12.248], [8.202, 8.62, 13.643], [6.809, 0.912, 17.685], [5.441, 7.574, 15.616], [9.683, 2.267, 19.359], [8.005, 9.537, 11.643], [8.439, 9.465, 15.434], [6.891, 2.42, 19.898], [2.807, 4.611, 13.554], [4.375, 2.198, 19.346], [4.008, 4.473, 18.114], [7.146, 0.664, 15.382], [8.152, 1.143, 13.628], [2.715, 9.422, 18.197], [2.991, 1.833, 14.837], [7.077, 2.87, 13.121]]}, "structure_after_r2SCAN": {"cell_angstrom": [10.5, 10.5, 29.0], "elements": "Si Si O O O O O Si O O Si O O O Si O O O Si O O Si Si O O O O Si O O O O Si O Si O Si O Si O O O O O Si O Si Si Si O O Si Si O O O O O O Si O O O O O Si O Si Si O Si O O O O Hf O Hf Hf Hf O O O O O O Hf Hf Hf O O O Hf Hf Hf O O O O O Hf O O O O Hf Hf O O Hf O Hf O O O Hf Hf O O O Hf Hf O O Hf O Hf Hf O Hf O Hf O O O O O O O O O O O O O Ce O Li O Ce O O O O Ce O O Ce O Li Li Li", "tags": "000111010100000011001001000110110001111011011111100000000101101100010110222122122112112112122112112122221111222212121212121111222122111111112222111111111111111111", "positions_angstrom": [[7.484, 8.54, 6.461], [7.099, 0.85, 6.45], [1.597, 6.34, 6.119], [8.239, 1.59, 11.28], [10.558, 1.446, 13.927], [10.35, 8.157, 11.138], [4.735, 9.194, 9.128], [1.438, 7.813, 11.276], [6.748, 2.186, 5.584], [10.368, 0.105, 11.747], [2.865, 2.581, 6.586], [6.34, 3.605, 7.694], [8.898, 7.745, 6.508], [1.711, 3.65, 6.15], [1.023, 4.974, 6.761], [5.766, 0.5, 7.35], [0.553, 8.407, 14.895], [7.239, 6.104, 13.46], [5.43, 6.338, 6.225], [4.28, 2.982, 5.946], [1.393, 5.931, 14.298], [6.027, 9.98, 8.6], [9.657, 0.68, 8.28], [10.232, 2.745, 11.854], [5.428, 6.012, 7.84], [2.886, 7.628, 8.076], [1.308, 4.886, 8.363], [5.181, 4.556, 11.12], [1.437, 6.282, 10.671], [9.919, 5.189, 6.569], [6.622, 0.359, 9.766], [8.762, 5.929, 15.673], [6.574, 5.019, 8.477], [10.076, 2.051, 9.074], [5.82, 3.424, 6.153], [1.676, 3.016, 10.391], [7.17, 0.393, 11.271], [3.589, 2.302, 13.007], [1.76, 7.529, 14.337], [6.456, 7.503, 5.795], [3.942, 1.601, 10.516], [10.019, 4.582, 10.054], [7.07, 8.876, 8.009], [4.509, 5.408, 12.32], [9.61, 1.332, 12.528], [6.361, 5.026, 10.089], [7.868, 5.123, 14.56], [4.724, 1.844, 11.941], [9.54, 9.533, 10.892], [3.097, 2.569, 8.186], [2.08, 8.963, 5.99], [1.762, 10.338, 6.82], [2.645, 7.499, 6.471], [8.332, 1.097, 7.47], [2.472, 10.2, 8.264], [7.482, 9.965, 5.65], [10.321, 6.966, 8.52], [2.424, 8.739, 10.411], [4.007, 6.961, 5.782], [0.488, 5.745, 9.452], [8.716, 3.488, 17.154], [2.395, 1.121, 6.066], [9.486, 9.96, 9.333], [3.924, 4.167, 10.146], [0.201, 0.15, 7.15], [9.241, 6.435, 7.398], [7.943, 5.784, 8.09], [10.534, 3.032, 10.297], [3.154, 8.936, 8.998], [2.038, 7.876, 12.755], [3.144, 2.803, 9.753], [5.884, 4.93, 5.497], [5.17, 3.285, 20.942], [5.172, 6.786, 20.935], [7.697, -0.208, 21.136], [5.047, 7.063, 18.684], [7.694, 6.79, 21.133], [3.913, -0.214, 22.519], [5.334, -0.292, 18.76], [9.163, 3.288, 22.531], [2.443, 6.782, 21.126], [0.859, 8.459, 19.307], [1.053, 4.952, 19.17], [-0.078, -0.202, 20.937], [0.79, 3.021, 17.014], [8.666, 3.774, 14.117], [3.914, 3.284, 22.524], [4.869, 3.034, 15.574], [0.134, -0.203, 18.72], [5.203, 1.538, 22.899], [6.117, 5.03, 19.092], [-0.081, 3.286, 20.948], [9.163, 6.789, 22.52], [7.64, 5.371, 17.501], [-0.308, 3.316, 18.811], [2.764, 1.532, 22.953], [6.096, 2.923, 17.215], [3.842, 4.706, 14.947], [-0.045, 8.54, 22.882], [5.726, 8.48, 13.955], [1.331, 8.536, 21.414], [-0.079, 6.784, 20.937], [2.447, -0.211, 21.128], [2.764, 8.534, 22.94], [8.987, 4.971, 19.093], [7.718, 1.645, 17.548], [5.032, 3.137, 18.875], [3.407, 1.666, 15.757], [8.013, 5.044, 22.952], [9.166, -0.21, 22.522], [5.174, -0.204, 20.94], [1.327, 1.536, 21.427], [6.072, 1.968, 14.511], [5.203, 8.537, 22.886], [8.686, 1.232, 15.88], [6.579, 5.038, 21.424], [9.943, 2.713, 15.306], [7.695, 3.289, 21.145], [0.645, 6.766, 17.043], [2.765, 5.039, 22.95], [-0.174, 6.623, 18.89], [6.582, 8.54, 21.423], [9.468, 9.496, 17.4], [4.067, 8.813, 18.248], [9.501, 7.991, 16.108], [1.192, 1.701, 19.288], [3.912, 6.783, 22.514], [1.327, 5.033, 21.427], [8.016, 8.539, 22.951], [2.428, 1.683, 17.508], [-0.046, 5.04, 22.898], [6.579, 1.54, 21.429], [6.376, 8.559, 19.351], [1.39, 3.458, 14.527], [6.561, 4.702, 15.484], [3.112, 7.544, 15.246], [8.637, 7.085, 17.886], [5.746, 3.139, 11.769], [6.044, 6.752, 16.994], [1.604, -0.092, 17.371], [8.015, 1.538, 22.958], [5.203, 5.037, 22.891], [-0.045, 1.536, 22.901], [2.444, 3.285, 21.142], [3.35, 6.269, 17.934], [2.175, 5.232, 16.631], [5.776, 0.583, 12.171], [7.537, 7.913, 13.098], [6.407, 0.105, 17.071], [5.254, 6.73, 14.705], [9.224, 1.459, 18.84], [7.975, 9.421, 11.456], [8.185, 8.679, 14.822], [6.455, 1.593, 19.336], [2.445, 4.381, 13.087], [3.979, 1.324, 18.75], [3.564, 3.595, 17.569], [6.944, -0.089, 14.772], [8.267, 0.767, 13.393], [2.391, 8.54, 17.386], [2.135, 1.519, 14.171], [7.297, 2.657, 13.063]]}, "run_times": ["melt and quench of 2 cells with the learned potential PET-MAD, 64 runs (162 atoms): 2,129 to 5,358 s each on 4 vCPUs (AMD EPYC, Intel Xeon).", "r²SCAN relaxation, 128 runs (162 atoms): 332 to 5,263 s each on 16 vCPUs (AMD EPYC, Intel Xeon).", "HSE06 single point, 4 runs (162 atoms): 456 to 1,578 s each on 16 vCPUs (AMD EPYC, Intel Xeon)."]}